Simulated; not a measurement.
{"formula": "La3Al2Ge4", "space_group": "C2/m", "property": "optical response and colour of a metal", "method": {"name": "r²SCAN", "program": "dft", "known_error": "In our tests on 21 metals, its reflectance near 633 nm missed the measured one by 4 percentage points in the median, but by 19 to 28 in copper, TiN and AuAl₂, and in an earlier test by 38 in VN."}, "notes": ["The spectrum is that of independent particles, without local fields or spin–orbit coupling. The free electrons' damping isn't calculated, but taken as 0.1 eV. The transitions between bands are smeared by 0.1 eV, and their lifetimes, which would smooth peaks and dips, are left out.", "A reflectance is a flat surface's at normal incidence, and the colour is that of its mirror reflection in daylight. They and ε are means over polarisations. The film is free-standing and has that mean ε, and the sunlight is AM1.5G. The sphere is far smaller than the wavelength, and a value for a range is a mean over photon energy. The dip is the lowest clear local minimum from 390 to 750 nm, and its place is only rough.", "r²SCAN misplaces the f levels of La, so the transitions from or to them are unreliable.", "The lowest plasmon is taken as the first energy at which ε₁ rises through zero with an ε₂ under 2, or under 5 if that zero is sharp. The strongest peak of energy loss can lie far higher. Over 8 eV ε₁ often grazes zero, so the plasmon can be many eV wide, and another zero could have counted. Its energy hasn't been tested against measurement."], "structure": {"cell": {"a": 11.654, "b": 4.282, "c": 8.719, "beta": 100.07}, "sites": [["La", "2a", 0, 0, 0], ["La", "4i", 0.3376, 0, 0.3306], ["Al", "4i", 0.3969, 0, 0.7334], ["Ge", "4i", 0.0736, 0, 0.3988], ["Ge", "4i", 0.2697, 0, 0.9347]], "relaxed_in": "r²SCAN", "starting_structure": "a calculated one from the Alexandria database"}, "values": {"unscreened_plasma_energy_of_free_electrons_eV": 3.67, "least_unscreened_plasma_energy_over_polarisations_eV": 2.93, "polarisation_of_plasmon_and_onset": "in the direction in which the crystal conducts best", "lowest_plasmon_eV": 13.95, "interband_onset_eV": null, "reflectance_percent": {"450 nm": 42, "550 nm": 49, "633 nm": 59, "650 nm": 60}, "permittivity_at_633_nm": {"ε1": -6.3, "ε2": 14}, "dip_in_reflectance": {"wavelength_nm": 450, "reflectance_percent": 42}, "interband_ε2": {"0.5 eV": 75, "0.75 eV": 54, "1 eV": 41, "1.25 eV": 31, "1.5 eV": 27, "2 eV": 13, "3 eV": 13, "5 eV": 6.9}, "plasmonic_quality_−ε1/ε2_at_633_nm": 0.46, "colour_CIELAB": {"L*": 76, "a*": 5, "b*": 9, "C*": 10}, "sunlight_absorbed_by_an_opaque_piece_percent": 41, "daylight_through_a_10_nm_film_percent": 35, "width_of_hyperbolic_range_eV": 0.0, "absorption_of_a_small_sphere_in_water_um2_per_um3": {"400 to 700 nm": 19, "700 to 1350 nm": 4.8}, "mean_interband_ε2_from_800_to_2500_nm": 43}, "ground_state": {"method": "r²SCAN", "program": "dft", "energy_above_hull_meV_per_atom": 57, "magnetic_order": "none"}, "notes_on_the_results": {"notes": ["The free electrons' plasma energy is 3.67 eV (4.0 at 22° from a, 4.0 along b and 2.9 at 32° from c). The plasmon is given for light polarised in the direction in which the crystal conducts best. That polarisation's ε₁ first rises through zero at 2.59 eV, but with an ε₂ of 10 that is too damped to count as a plasmon. The lowest zero that is sharp, or has little loss, is the plasmon at 13.95 eV.", "Up to 8 eV, the mean ε₂ of the transitions between bands has a local peak of 14 at 3.6 eV. For light polarised in the direction in which the crystal conducts best, the ε₂ of the transitions between bands is already over 1 at 0.3 eV, the lowest energy that is looked at, so no onset is given. A clear window, in which it stays under 1 just above the plasmon, is looked for only where the plasmon lies under 5 eV.", "At 633 nm, by axis, ε is −11 + 14i at 37° from c, −6.5 + 14i along b and −1.3 + 14i at 47° from a. Depending on the polarisation, the reflectance runs from 49 to 67%, a contrast of 18 points.", "The absorption of a small sphere of it in water has no strong, clear peak between 0.5 and 5 eV, but rises to 73 μm² per μm³ by 5 eV. The sphere's plasmon needs ε₁ near −3.5 and a small ε₂.", "From 3.31 eV to 4.19 eV, ε₁ is negative for one polarisation and positive for another, and that is the widest of several such stretches. But to count as hyperbolic it has to be larger in size than ε₂ in both, and no such range is 0.05 eV wide. Within that stretch it comes nearest at 3.69 eV, where ε is −3.0 + 17i along b and 2.0 + 11i at 43° from a."]}, "run_times": {"this_property": ["r²SCAN single point with independent-particle optics (9 atoms, 300 k-points, 145 bands, k·p interpolation between the k-points): 2.7 min on 4 vCPUs (Intel Xeon)."]}}